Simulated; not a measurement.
{"series": "A surface atom desorbs with its end groups (the surface: Si₀.₅Ge₀.₅(100)-(2×1), with one X on each dimer atom; the site: atom 49, (*Ge)(*Si)SiX₂; the atom's end groups: X₂; the atom's bonds to the solid: 2; the earlier steps: 1 × X₂; what leaves with it: X₂)", "what_changes": "the halogen X", "about": "These values are gathered from the members' own records, and the series may have further members that aren't given here. A pair of members is compared in the methods that have both. The methods disagree on it if two put it in opposite orders, each by more than any stated margin, and it's otherwise too close to tell if one is within that margin. Signs are counted likewise. A percentage is null where the mean size is within the margin. Agreement between methods doesn't show that they're right.", "quantities": [{"quantity": "the reaction energy, in eV", "methods_and_checks": [{"for": ["F"], "about": "Plane-wave PAW DFT on slabs in the DFT code, with no zero-point terms. A learned potential proposed the structures, r²SCAN+rVV10 converged them, and any other method is a single point on those. Against seven measured activation energies of eliminations from silanes, halodisilanes and germanes in the gas, r²SCAN+rVV10 with zero-point terms was off by 0.18 eV on average (8%), and missed our mark on the changes between like reactions (0.28 eV off, or about 100% of their mean size). On those molecules ωB97M-V (7%) and CCSD(T) (5%) met our marks. Taking SiF₂, SiCl₂, GeCl₂ or GeBr₂ out of a whole dimer on a perfect (100) terrace needed about twice the energy that their measured desorption temperatures imply (2.1 eV or 93% more, for an assumed prefactor of 10¹⁴ per second), which missed our mark, so a real face probably loses them by another route. RPBE has no dispersion term, so can put a state that dispersion binds, as it does a large adsorbed molecule, far too high. The methods' agreement is therefore also counted without it."}, {"for": ["Cl"], "about": "Plane-wave PAW DFT on slabs in the DFT code, with no zero-point terms. A learned potential proposed the structures, r²SCAN+rVV10 converged them, and any other method is a single point on those. Against seven measured activation energies of eliminations from silanes, halodisilanes and germanes in the gas, r²SCAN+rVV10 with zero-point terms was off by 0.18 eV on average (8%), and missed our mark on the changes between like reactions (0.28 eV off, or about 100% of their mean size). On those molecules ωB97M-V (7%) and CCSD(T) (5%) met our marks. Taking SiF₂, SiCl₂, GeCl₂ or GeBr₂ out of a whole dimer on a perfect (100) terrace needed about twice the energy that their measured desorption temperatures imply (2.1 eV or 93% more, for an assumed prefactor of 10¹⁴ per second), which missed our mark, so a real face probably loses them by another route. RPBE has no dispersion term, so can put a state that dispersion binds, as it does a large adsorbed molecule, far too high. The methods' agreement is therefore also counted without it. A value “on a cluster” is a hybrid's on the slab, corrected to the named method on a cluster that is cut from it, and so isn't independent of that hybrid's."}], "members": [{"member": "F", "note": "Its own record lists a doubt.", "r²SCAN+rVV10": 3.28, "HSE06-D3(BJ)": 3.26, "rev-vdW-DF2": 2.51, "RPBE": 1.84}, {"member": "Cl", "note": "Its own record lists a doubt. Its layer is crowded, and the value includes that strain or its relief.", "r²SCAN+rVV10": 1.94, "HSE06-D3(BJ)": 2.13, "rev-vdW-DF2": 1.46, "RPBE": 0.08, "ωB97M-V on a cluster": 1.98}], "agreement": {"margin": 0.03, "all methods but RPBE and ωB97M-V on a cluster": {"on_each_member's_sign": {"agree": 2, "disagree": 0}, "on_each_pair's_order": {"agree": 1, "disagree": 0}}, "all methods": {"on_each_member's_sign": {"agree": 2, "disagree": 0}, "on_each_pair's_order": {"agree": 1, "disagree": 0}}, "HSE06-D3(BJ) against r²SCAN+rVV10": {"on_each_member's_sign": {"agree": 2, "disagree": 0}, "on_each_pair's_order": {"agree": 1, "disagree": 0}, "mean_difference": 0.085, "mean_absolute_difference_as_percent_of_the_mean_size": 4.0, "mean_absolute_difference_in_changes_between_members_as_percent_of_their_mean_size": 15.7}, "rev-vdW-DF2 against r²SCAN+rVV10": {"on_each_member's_sign": {"agree": 2, "disagree": 0}, "on_each_pair's_order": {"agree": 1, "disagree": 0}, "mean_difference": -0.625, "mean_absolute_difference_as_percent_of_the_mean_size": 23.9, "mean_absolute_difference_in_changes_between_members_as_percent_of_their_mean_size": 21.6}, "RPBE against r²SCAN+rVV10": {"on_each_member's_sign": {"agree": 2, "disagree": 0}, "on_each_pair's_order": {"agree": 1, "disagree": 0}, "mean_difference": -1.65, "mean_absolute_difference_as_percent_of_the_mean_size": 63.2, "mean_absolute_difference_in_changes_between_members_as_percent_of_their_mean_size": 31.3}}}]}